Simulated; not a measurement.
{"formula": "K2TlInCl4", "space_group": "P2/m", "property": "relaxed structure and formation energy", "method": {"name": "r²SCAN+rVV10", "program": "our DFT code"}, "notes": ["A learned potential took the relaxation's first steps, and DFT finished it. No distortion of lower symmetry was looked for, except any that an order of spins or orbitals brings, so the crystal may be unstable against one.", "The values with spin–orbit coupling rest on a further run, with no atom moved. All the others leave it out. In our tests on six compounds, our DFT code and VASP differed by 0.01 eV per atom on average in the coupling's effect on the formation energy.", "The hull is built from a list of measured and predicted phases of these elements, in the same method. Most of those were relaxed by a learned potential and then loosely by DFT, which in a few left the potential's cell as it was.", "Without spin–orbit coupling, which lowers free atoms of Tl, Pb, Bi and Po, the cohesive energy is too high.", "A label such as K1 counts that element's sites, in the structure's order.", "The formation energy is relative to bcc K, hcp Tl, fcc In and Cl₂ molecules.", "Our list of phases has no other structure of this formula, so none was compared.", "Without spin–orbit coupling, the gap in r²SCAN+rVV10 of a halide of Tl or Pb is typically about 10% too narrow.", "With spin–orbit coupling a gap in r²SCAN+rVV10 is usually too narrow, so it needn't be nearer the real one than the gap without."], "structure": {"cell": {"a": 7.652, "b": 4.419, "c": 7.806, "beta": 109.08}, "sites": [["K", "1a", 0, 0, 0], ["K", "1e", 0.5, 0.5, 0], ["Tl", "1f", 0, 0.5, 0.5], ["In", "1g", 0.5, 0, 0.5], ["Cl", "2m", 0.2543, 0, 0.7603], ["Cl", "2n", 0.2475, 0.5, 0.2399]], "relaxed_in": "r²SCAN+rVV10", "before_relaxation": {"source": "a calculated one from the Alexandria database", "space_group": "P2/m", "cell": {"a": 7.869, "b": 4.545, "c": 7.896, "beta": 109.44}, "sites": [["K", "1a", 0, 0, 0], ["K", "1e", 0.5, 0.5, 0], ["Tl", "1f", 0, 0.5, 0.5], ["In", "1g", 0.5, 0, 0.5], ["Cl", "2m", 0.2537, 0, 0.758], ["Cl", "2n", 0.249, 0.5, 0.2429]]}}, "values": {"formation_energy_eV_per_atom": -1.663, "energy_above_hull_meV_per_atom": 53, "cohesive_energy_eV_per_atom": 3.17, "band_gap_eV": 3.34, "gap_is_direct": false, "least_direct_gap_eV": 3.38, "density_g_per_cm3": 3.59, "volume_Å3_per_atom": 31.18, "magnetic_order": "none", "formation_energy_with_spin_orbit_eV_per_atom": -1.639, "band_gap_with_spin_orbit_eV": 3.21, "least_direct_gap_with_spin_orbit_eV": 3.26, "dimensions_of_bonding": 3, "is_polar": false, "nearest_neighbours_Å": {"K–Cl": 3.1, "In–Cl": 3.19, "Tl–Cl": 3.2}, "neighbours": {"K1": "6 Cl at 3.11 Å [KCl₆ octahedron]", "K2": "6 Cl at 3.10 Å [KCl₆ octahedron]", "Tl": "6 Cl at 3.20 Å [TlCl₆ octahedron]", "In": "6 Cl at 3.19 Å [InCl₆ octahedron]", "Cl1": "3 K (2 at 3.10 and 1 at 3.11 Å), 1 In at 3.19 Å and 2 Tl at 3.20 Å", "Cl2": "3 K (1 at 3.10 and 2 at 3.11 Å), 2 In at 3.19 Å and 1 Tl at 3.20 Å"}, "lowest_mixture_of_other_formulas": [{"formula": "K3InCl6", "space_group": "P2_1/c", "share_of_atoms": 0.417, "formation_energy_eV_per_atom": -2.017, "structure_is_from": "the Materials Project"}, {"formula": "KCl", "space_group": "Fm-3m", "share_of_atoms": 0.25, "formation_energy_eV_per_atom": -2.288, "structure_is_from": "the Materials Project"}, {"formula": "TlCl", "space_group": "Pm-3m", "share_of_atoms": 0.25, "formation_energy_eV_per_atom": -1.214, "structure_is_from": "the Materials Project"}, {"formula": "In", "share_of_atoms": 0.083}], "energy_above_that_mixture_meV_per_atom": 53}, "notes_on_the_results": {"notes": ["Through its 6 Cl, Tl shares edges with 2 Tl and 4 In. Through its 6 Cl, In shares edges with 4 Tl and 2 In. That count leaves out K.", "No moments survive from a start with parallel spins.", "The band gap is indirect, from the zone-boundary point k = (0.5, 0.5, 0) to the zone-boundary point k = (0, 0, 0.5). The least direct gap lies at the zone-boundary point k = (0, 0, 0.5). Here k is in the reciprocal axes of the conventional cell."], "on_the_method": {"known_error": "On compounds with a large volume per atom in our tests, it missed measured formation enthalpies by 0.06 eV per atom and volumes by 1.7% on average. Its competing phases and elements may have used any of our builds. Put on one zero, their energies agreed within 0.13 meV per atom in nine of ten, but about one magnetic run in fifty ended in another state."}}, "run_times": {"relaxation_and_ground_state": ["The learned potential PET-MAD, first guess at the structure, which DFT may not use (8 atoms): 13 s on 4 vCPUs (Intel Xeon).", "Our DFT code, r²SCAN+rVV10 single point, 2 runs (8 atoms): 7 s (32 k-points) and 13 s (36 k-points, spin-polarised) on 4 vCPUs (Intel Xeon).", "Our DFT code, r²SCAN+rVV10 relaxation (8 atoms, 36 k-points, 6 steps): 22 s on 4 vCPUs (Intel Xeon).", "Our DFT code, r²SCAN+rVV10 relaxation (8 atoms, 144 k-points, 2 steps): 4 s on 16 vCPUs (AMD EPYC).", "Our DFT code, r²SCAN+rVV10 single point with band energies (8 atoms, 36 k-points, bands at 110 k-points): 4 s on 16 vCPUs (AMD EPYC).", "Our DFT code, r²SCAN+rVV10 single point with band energies, 2 runs (8 atoms, 36 k-points): 10 s (bands at 10 k-points) and 15 s (bands at 49 k-points) on 4 vCPUs (Intel Xeon).", "Our DFT code, r²SCAN+rVV10+SOC single point with band energies, 2 runs (8 atoms, 32 k-points): 4 s (bands at 12 k-points) and 4 s (with a search for the band edges over many further k-points) on 16 vCPUs (AMD EPYC).", "Together these used 9.6 vCPU-minutes."]}}